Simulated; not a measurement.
{"formula": "Sc2S3", "space_group": "C2/m", "property": "point defect", "of": {"defect": "interstitial S"}, "method": {"name": "r²SCAN supercell at one k-point, searched from several starting structures in PBEsol, corrected for its size, and set against HSE06's band edges", "program": "VASP 6.6.1, with our DFT code for the band edges and the permittivity, and pydefect 0.10.1 for the correction"}, "notes": ["Charges from +2 to −2 were calculated, in a supercell of 50 atoms whose images lie 10.4 Å apart. There, at one mean-value k-point, away from Γ, VASP relaxed 19 defect structures with PBEsol, and then, with r²SCAN, the best at each charge that the defect held. A relaxation stops, often at its first step in the second functional, once it is predicted to gain under 4 meV more in the first or 8 meV in the second, and that gain is counted. One that runs out of steps may have up to 50 meV left. The size correction (after Kumagai and Oba) uses a static permittivity of 20 to 22 by axis.", "The remaining notes are on the crystal's structure and ground state.", "The gap in r²SCAN is typically 20 to 30% too narrow, by our tests."], "caution": "Some of these results are doubtful; see the notes after them.", "values": {"host_band_gap_eV": 1.92, "stable_charges": [2, 1, 0], "transition_levels": [{"charges": "+2/+1", "above_valence_band_eV": 0.17, "below_conduction_band_eV": 1.75}, {"charges": "+1/0", "above_valence_band_eV": 0.28, "below_conduction_band_eV": 1.63}], "formation_energy_with_fermi_level_at_valence_band_top_eV": {"+2": 0.85, "+1": 1.01, "0": 1.3}, "formation_energy_with_fermi_level_in_mid_gap_eV": 1.3, "growth_for_these_energies": {"favours_the_defect": "most", "chemical_potentials_from_elements_at_0_K_eV": {"S": 0.0}, "in_equilibrium_with": ["elemental S"]}, "opposite_growth": {"chemical_potentials_from_elements_at_0_K_eV": {"S": -1.86}, "in_equilibrium_with": ["solid Sc₃S₄ (structure by analogy)"], "adds_to_formation_energy_eV": 1.86}, "unpaired_electrons": {"+2": 0, "+1": 1, "0": 0}, "capture_of_a_carrier": {"charge_before": 1, "captures": "electron", "zero_phonon_line_eV": 1.63, "relaxation_energy_eV": 0.42, "mean_phonon_energy_meV": 31, "huang_rhys_factor": 13.6, "classical_barrier_to_nonradiative_capture_eV": 0.86, "emission_peak_if_radiative_eV": 1.21, "emission_width_at_300_K_eV": 0.37}}, "structure": {"cell": {"a": 6.404, "b": 11.076, "c": 6.37, "beta": 109.55}, "sites": [["Sc", "2a", 0, 0, 0], ["Sc", "2d", 0, 0.5, 0.5], ["Sc", "4g", 0, 0.3328, 0], ["S", "4i", 0.2622, 0, 0.7556], ["S", "8j", 0.2487, 0.338, 0.7595]], "relaxed_in": "r²SCAN", "starting_structure": "a calculated one from the Materials Project"}, "ground_state": {"method": "r²SCAN", "program": "our DFT code", "energy_above_hull_meV_per_atom": 0, "magnetic_order": "none"}, "notes_on_the_results": {"notes": ["Aligned by the mean electrostatic potential, HSE06's valence-band top lies 0.30 eV below r²SCAN's, and its conduction-band bottom 0.29 eV above r²SCAN's, whose gap is 1.33 eV with the supercell's settings. Unless it is said below, a deep level stays put while those edges move, so its depth changes by that edge's shift.", "At a charge of 0, it has 1 S at 2.11 Å and 1 Sc at 2.53 Å, and one S atom has moved 1.2 Å away from it. At a charge of +1, with one unpaired electron and 52% of the atoms' spin on two S, it has 1 S at 2.05 Å, and one S atom has moved 1.1 Å away from it. At a charge of +2, it has 2 S at 2.08 to 2.12 Å.", "At a charge of +1 the defect can capture an electron from the conduction-band bottom, which frees 1.63 eV. The atoms then move, by 2.7 amu^½ Å in mass-weighted distance, and give 0.42 eV to phonons, so the emission peaks at 1.21 eV. Of that relaxation, 0.16 eV is the correction for the cell's size, mostly for the ions' polarisation beyond it. The motion and its forces are only those within the cell. By the forces that set off that motion, the phonons' mean energy is 31 meV, and so the Huang–Rhys factor is 14. That makes the band 0.27 eV wide at half its height in the cold, and 0.37 eV at 300 K. The two states' parabolas cross 0.86 eV up, which is the classical barrier to capture without light. Any error in HSE06's gap passes into these energies. Stiff modes rule the phonons' mean energy, so the Huang–Rhys factor is a lower bound. In our tests in GaN, this method's emission peaks were 0.15 to 0.9 eV too low.", "That near the valence-band top, and at so high a charge, (+2/+1) may not lie in the gap at all, given the error of the correction for the cell's size.", "With the Fermi level at the valence-band top, the formation energy is 8.19 eV at a charge of −2. By these runs that charge is never stable, and in a larger cell the defect may not keep it.", "The level (+2/+1) lies inside r²SCAN's own valence band, and would leave the gap if it moved with that edge to HSE06's. The level (+1/0) lies inside r²SCAN's own valence band, and would leave the gap if it moved with that edge to HSE06's. The charge +1 is stable by only 0.06 eV, which is within this method's error, so it may not be stable at all. Each charge's spin was chosen at a k-point that splits degenerate levels, and in PBEsol unless another came close there, so a higher one may be the true one. Only its likeliest places were calculated, so a lower one may have been missed. Only the nearest neighbours are listed, so longer bonds may be left out.", "Another form of this crystal is 4 meV per atom lower, so this one may be unstable to a distortion that this supercell can't hold."], "on_the_method": {"known_error": "This sort of defect wasn't checked systematically, but donors' levels deeper than 0.1 eV were 0.4 eV from measured ones on average, and anion vacancies' 0.6 eV; formation energies were 0.5 eV off for Schottky and Frenkel pairs, nearly all in halides, and a like calculation of neutral oxygen vacancies was 0.8 eV off."}}, "run_times": {"this_property": ["Our DFT code, r²SCAN single point (10 atoms, 36 k-points): 8 s on 4 vCPUs (AMD EPYC).", "Our DFT code, HSE06 single point with band energies (10 atoms, 80 k-points, bands at 2 k-points): 86 s on 16 vCPUs (AMD EPYC).", "Our DFT code, r²SCAN single point with band energies (10 atoms, 100 k-points, bands at 4 k-points): 8 s on 4 vCPUs (AMD EPYC).", "Our DFT code, r²SCAN DFPT Γ-point phonons, permittivity and Born charges with their ground state (10 atoms, 80 k-points, further k-points of its own for the field's response): 44 s on 16 vCPUs (AMD EPYC).", "pydefect, finite-size charge corrections, 17 runs: 2 to 3 s each on 4 vCPUs (AMD EPYC), summing to 35 s.", "Its runs, timed or not, include those on the perfect crystal, and any on an element, but not those behind its hull of competing phases."]}}